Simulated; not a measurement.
{"formula": "NaH2AsO4·H2O", "space_group": "P2_1/m", "property": "surface energy and band edges", "of": {"face": "(1 0 1)", "termination": "half a plane of H, with 2 O at 0.15 Å beneath it as cut"}, "method": {"name": "r²SCAN+rVV10 on a slab, with HSE06 for the band edges that are marked so", "program": "dft", "known_error": "In our tests on ten faces, ionisation energies were on average 0.4 eV off in HSE06 and 0.8 in r²SCAN, and up to 1.1 and 1.7 too low (MgO), and seven faces' affinities 0.3 and 0.4 eV off on average, and up to 0.9 and 1.2; the surface energy is untested."}, "notes": ["Layers, chains or molecules can stay where the learned potential left them, with forces under the limit, so the outer atoms' moves are unsure.", "The cut leaves half of one plane on each side, and a face that ends in a whole plane can have very different values.", "The slab is bare and stoichiometric. A learned potential (PET-OMat) chose its cut and starting positions, from which r²SCAN+rVV10 relaxed it, with its middle held. A reconstruction may have been missed.", "The remaining notes are on the crystal's structure and ground state.", "The gap in r²SCAN+rVV10 is typically 20 to 30% too narrow, by our tests."], "values": {"surface_energy_J_per_m2": 0.29, "ionisation_energy_eV": 7.56, "electron_affinity_eV": 2.77, "ionisation_energy_hse06_eV": 8.43, "electron_affinity_hse06_eV": 2.31, "gap_at_face_eV": 4.79, "tensile_surface_stress_averaged_over_directions_N_per_m": 0.4, "outer_atoms_move_out_from_slab_middle_A": {"H": 0.0}}, "structure": {"cell": {"a": 5.353, "b": 7.06, "c": 5.844, "beta": 92.54}, "sites": [["Na", "2a", 0, 0, 0], ["H", "2e", 0.3256, 0.25, 0.7946], ["H", "2e", 0.4542, 0.25, 0.0387], ["H", "4f", 0.2526, 0.059, 0.415], ["As", "2e", 0.6882, 0.25, 0.4775], ["O", "2e", 0.2905, 0.25, 0.9581], ["O", "2e", 0.3746, 0.25, 0.5013], ["O", "2e", 0.7728, 0.25, 0.2097], ["O", "4f", 0.1926, 0.5682, 0.3542]], "relaxed_in": "r²SCAN+rVV10", "starting_structure": "a measured one, of the deuterated compound, from the Crystallography Open Database", "slab": {"atoms": 110, "thickness_A": 19.3, "surface_cell": {"a": 7.06, "b": 8.1, "gamma": 90.0}}}, "ground_state": {"method": "r²SCAN+rVV10", "program": "dft", "energy_above_hull_meV_per_atom": 0, "magnetic_order": "none"}, "notes_on_the_results": {"notes": ["The cut breaks 7.0 Na–O (2.32 Å) bonds per nm², besides 3.5 H···O (1.94 Å) hydrogen bonds, for the two new faces together.", "The remaining notes are on the crystal's structure and ground state.", "Its volume ends 6% smaller than in the measured structure from which it began. The calculation leaves out thermal and zero-point expansion."]}, "run_times": {"this_property": ["The learned potential PET-OMat, first guess at the structure, which DFT may not use (22 atoms): 12 s on 4 vCPUs (AMD EPYC).", "The learned potential PET-OMat, screening and relaxations of candidate slabs, 3 runs (at most 128 atoms): from 2.4 min (1 face) to 9.4 min (13 faces) on 16 vCPUs, summing to 18 min.", "r²SCAN+rVV10 relaxation in a fixed cell, 6 runs (cell with vacuum): from 19 s (66 atoms, 6 k-points, 7 steps) to 40 s (110 atoms, 9 k-points, 7 steps) on 16 vCPUs (AMD EPYC), summing to 3.1 min.", "r²SCAN+rVV10 single point, 8 runs (cell with vacuum): from 12 s (66 atoms, 4 k-points) to 25 s (110 atoms, 9 k-points) on 16 vCPUs (AMD EPYC), summing to 2.4 min.", "r²SCAN+rVV10 single point, 4 runs: from 10 s (22 atoms, 54 k-points) to 26 s (44 atoms, 6 k-points, cell with vacuum) on 4 vCPUs (AMD EPYC), summing to 56 s.", "r²SCAN+rVV10 single point with band energies, 3 runs (cell with vacuum): from 41 s (110 atoms, 9 k-points, bands at 16 k-points) to 44 s (66 atoms, 12 k-points, bands at 22 k-points) on 16 vCPUs (AMD EPYC), summing to 2.1 min.", "r²SCAN+rVV10 single point with band energies, 2 runs (22 atoms, 36 k-points, bands at 1 k-point): 7 to 9 s each on 4 vCPUs (AMD EPYC).", "HSE06 single point with band energies (22 atoms, 36 k-points, bands at 1 k-point): 18 s on 16 vCPUs (AMD EPYC).", "HSE06 single point, 3 runs (cell with vacuum): from 39 s to 49 s (both of those: 66 atoms, 4 k-points) on 16 vCPUs (AMD EPYC), summing to 2.2 min.", "Together these used 7.5 vCPU-hours.", "These runs were for 3 cuts of its faces together."]}}